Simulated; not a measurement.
{"series": "Interstitials at the 90° Shockley partial (double period) in diamond", "what_changes": "the defect", "about": "These values are gathered from the members' own records, and the series may have further members that aren't given here. A pair of members is compared in the methods that have both. The methods disagree on it if two put it in opposite orders, each by more than any stated margin, and it's otherwise too close to tell if one is within that margin. Signs are counted likewise. A percentage is null where the mean size is within the margin. Agreement between methods doesn't show that they're right.", "quantities": [{"quantity": "the binding energy at the best place found, with the Fermi level at mid-gap unless a note says otherwise, in eV (positive for attraction)", "methods_and_checks": ["Plane-wave PAW DFT, on periodic arrays of dislocations 1 to 4 nm apart. r²SCAN relaxed the structures, and the other methods are single points. This kind of calculation missed its small check against measurements. In Si, r²SCAN binds neutral O 44% and neutral B 90% more strongly than measured, and neutral Au 53% more weakly, though measurements average over sites. A weaker check of sites, mostly against images of nitride alloys, passed with 9 of 10: in eight cases in GaN, AlN and diamond (four from one experiment) r²SCAN puts the solute on the observed side of the core, as its size alone would, and in GaN it picks the dislocation that gathers more Al, but not the one that gathers more Mg. Binding energies in other hosts, and the charge levels, are unchecked."], "members": [{"member": "H", "r²SCAN": 2.86, "HSE06": 2.9, "dielectric-dependent r²SCAN hybrid": 2.93}, {"member": "He", "r²SCAN": 2.78, "HSE06": 2.72, "dielectric-dependent r²SCAN hybrid": 2.79}, {"member": "Li", "note": "Its charge is +1 at the core and +1 in the perfect crystal.", "r²SCAN": 2.44, "HSE06": 2.4, "dielectric-dependent r²SCAN hybrid": 2.44}, {"member": "B", "note": "Its charge is −1 at the core and −1 in the perfect crystal.", "r²SCAN": 7.42, "HSE06": 7.41, "dielectric-dependent r²SCAN hybrid": 7.54}, {"member": "C", "note": "Its record lists doubts.", "r²SCAN": 7.32, "HSE06": 7.3, "dielectric-dependent r²SCAN hybrid": 7.43}, {"member": "N", "note": "Its record lists doubts.", "r²SCAN": 6.96, "HSE06": 6.91, "dielectric-dependent r²SCAN hybrid": 7.03}, {"member": "O", "r²SCAN": 5.88, "HSE06": 5.84, "dielectric-dependent r²SCAN hybrid": 5.96}, {"member": "Na", "note": "Its charge is 0 at the core and +1 in the perfect crystal.", "r²SCAN": 7.47, "HSE06": 7.25, "dielectric-dependent r²SCAN hybrid": 7.51}], "agreement": {"margin": 0.03, "all methods": {"on_each_member's_sign": {"agree": 8, "disagree": 0}, "on_each_pair's_order": {"agree": 26, "disagree": 2}}, "HSE06 against r²SCAN": {"on_each_member's_sign": {"agree": 8, "disagree": 0}, "on_each_pair's_order": {"agree": 26, "disagree": 2}, "mean_difference": -0.05, "mean_absolute_difference_as_percent_of_the_mean_size": 1.1, "mean_absolute_difference_in_changes_between_members_as_percent_of_their_mean_size": 3.0}, "dielectric-dependent r²SCAN hybrid against r²SCAN": {"on_each_member's_sign": {"agree": 8, "disagree": 0}, "on_each_pair's_order": {"agree": 27, "disagree": 0, "too_close_to_tell": 1}, "mean_difference": 0.0625, "mean_absolute_difference_as_percent_of_the_mean_size": 1.2, "mean_absolute_difference_in_changes_between_members_as_percent_of_their_mean_size": 2.0}}}]}